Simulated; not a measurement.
{"formula": "KSbBr6", "space_group": "P4_2/m", "property": "effective masses", "method": {"name": "r²SCAN+rVV10 without spin–orbit coupling or phonons, as the bare bands' conductivity masses, averaged over each edge's carriers at 300 K", "program": "The DFT code and BoltzTraP2 26.3.1", "known_error": "We have no test on bands as narrow as its holes', whose masses depend strongly on the functional, and whose real carriers often hop as small polarons, while in our tests the electrons' masses of 12 semiconductors were 8% off HSE06's."}, "notes": ["A carrier's mass is the harmonic mean over directions.", "The distance to the next band is the least at one k-point, among the states within 0.1 eV of the edge.", "A density-of-states mass gives the effective density of states at 300 K, and can lie under the conductivity mass where a band isn't parabolic.", "Spin–orbit coupling on its heavy atoms can change the masses markedly.", "The remaining notes are on the crystal's structure and ground state.", "The gap of a halide in r²SCAN+rVV10 is typically 25 to 35% too narrow, by our tests."], "structure": {"cell": {"a": 6.947, "c": 11.487}, "sites": [["K", "2e", 0, 0, 0.25], ["Sb", "2c", 0, 0.5, 0], ["Br", "4j", 0.1992, 0.1835, 0], ["Br", "8k", 0.2321, 0.6283, 0.157]], "relaxed_in": "r²SCAN+rVV10", "starting_structure": "a calculated one, made by putting other elements into a structure from the Materials Project or the Crystallography Open Database and relaxing it with the learned potential PET-OMat"}, "values": {"electron_mass_mₑ": 0.92, "electron_masses_by_direction_mₑ": {"in the ab plane": 1.0, "along c": 0.75}, "electron_density_of_states_mass_mₑ": 0.8, "effective_density_of_conduction_states_at_300_K_per_cm3": 1.8e+19, "conduction_bottom_at": "Γ", "distance_to_the_next_conduction_band_eV": 0.23, "hole_mass_mₑ": 3.6, "hole_masses_by_direction_mₑ": {"in the ab plane": 6.3, "along c": 1.9}, "hole_density_of_states_mass_mₑ": 4.2, "effective_density_of_valence_states_at_300_K_per_cm3": 2.2e+20, "valence_top_at": "M", "distance_to_the_next_valence_band_eV": 0.0}, "ground_state": {"method": "r²SCAN+rVV10", "program": "dft", "energy_above_hull_meV_per_atom": 10, "magnetic_order": "none"}, "notes_on_the_results": {"notes": ["The remaining notes are on the crystal's structure and ground state.", "The crystal lies 10 meV per atom above another structure of this formula, one from Alexandria in space group C2/c."]}, "run_times": {"this_property": ["r²SCAN+rVV10 single point with band energies, 5 runs (16 atoms, 16 k-points): from 8 s (bands at 21 k-points) to 59 s (bands at 320 k-points) on 16 vCPUs (Intel Xeon), summing to 2.7 min.", "BoltzTraP2, band interpolation and Boltzmann transport (16 atoms, 9 bands, 226 irreducible k-points): 3 s on 4 vCPUs (Intel Xeon).", "Together these used 43 vCPU-minutes."]}}